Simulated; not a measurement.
{"formula": "Y3GaOS", "space_group": "P2_1/m", "property": "electric field gradients and quadrupole couplings", "method": {"name": "r²SCAN", "program": "dft", "known_error": "In our tests on 74 crystals, 83 quadrupole couplings of various elements lay typically 10% from the measured ones, and within 25% four times in five, though small ones can be far off."}, "notes": ["The gradients are for atoms at rest. Vzz is the tensor's principal value of largest size. A coupling is the size of eQVzz/h, for the isotope's tabulated quadrupole moment Q (Stone, IAEA, INDC(NDS)-0833, 2021). A site's number counts its element's sites in the structure's order."], "caution": "Some of these results are doubtful; see the notes after them.", "structure": {"cell": {"a": 8.464, "b": 3.845, "c": 8.648, "beta": 102.25}, "sites": [["Y", "2e", 0.084, 0.25, 0.327], ["Y", "2e", 0.3295, 0.25, 0.9903], ["Y", "2e", 0.6074, 0.25, 0.3575], ["Ga", "2e", 0.6727, 0.25, 0.7144], ["O", "2e", 0.5948, 0.25, 0.097], ["S", "2e", 0.1501, 0.25, 0.6589]], "relaxed_in": "r²SCAN", "starting_structure": "a calculated one from the Alexandria database"}, "values": {"sites": {"Y1": {"Vzz_1e21_V_per_m2": 10.2, "asymmetry": 0.07}, "Y2": {"Vzz_1e21_V_per_m2": -7.53, "asymmetry": 0.51}, "Y3": {"Vzz_1e21_V_per_m2": -9.06, "asymmetry": 0.03}, "Ga": {"Vzz_1e21_V_per_m2": -7.48, "asymmetry": 0.63, "Vzz_axis": "at 43° to its shortest bond (to Y)", "isotope": "69Ga", "quadrupole_coupling_size_MHz": 30.9, "highest_NQR_line_MHz": 16.5}, "O": {"Vzz_1e21_V_per_m2": 0.44, "asymmetry": 0.25, "isotope": "17O", "quadrupole_coupling_size_MHz": 0.27, "highest_NQR_line_MHz": 0.08}, "S": {"Vzz_1e21_V_per_m2": 0.98, "asymmetry": 0.55, "isotope": "33S", "quadrupole_coupling_size_MHz": 1.65, "highest_NQR_line_MHz": 0.863}}}, "ground_state": {"method": "r²SCAN", "program": "dft", "energy_above_hull_meV_per_atom": 88, "magnetic_order": "none"}, "notes_on_the_results": {"notes": ["By Löwdin's projections, Ga's p orbital along the axis of Vzz holds 1.02 electrons, and the two across it 0.89 each on average. These counts move charge from anions to cations, so they compare only between sites with like neighbours, and to about 0.03 electron. In our tests an imbalance of under 0.2 electron followed the gradient poorly.", "At Y1, Y2, Y3, O and S, a coarser mesh of k-points may change the gradient by up to a quarter, or by 0.04 × 10²¹ V/m² where it is small."]}, "run_times": {"this_property": ["r²SCAN single point with electric field gradients, 2 runs (12 atoms): 21 s (336 k-points) and 46 s (720 k-points) on 16 vCPUs (Intel Xeon).", "r²SCAN single point (12 atoms, 336 k-points): 13 s on 16 vCPUs (AMD EPYC).", "Together these used 21 vCPU-minutes."]}}